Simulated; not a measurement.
{"formula": "ScPtCu2", "space_group": "Pmmn", "property": "orbital make-up of the electronic states", "method": {"name": "r²SCAN, with Löwdin's projections of the states", "program": "our DFT code", "known_error": "In our tests on 61 crystals, our DFT code and VASP agreed within 0.05 eV on a centre and 1 point on a share nine times in ten, but another choice of orbitals often changes a share by 10 to 60% of itself, and typically moves a centre by 0.1 eV, or by 0.3 for an early metal's d and 0.7 for a metal's p."}, "notes": ["Our DFT code projects the states on free atoms' orbitals, made orthogonal by Löwdin's method, and our own script averages over energy, so counts and shares are approximate.", "A shell's centre is the mean energy of the middle 80% of its filled states, over all its element's atoms, and its marks are the means around their 10% and 90% points. Its count includes its share of the bonds, so a formally empty shell has one too.", "Energies are from the Fermi level, and states are counted down to −12 eV, or −17 for Sc 3d. A shell may have gaps between its marks, so its centre is a mean and needn't be a level. Weight in a distant band can pull a mark far out, and the centre too.", "Densities of states are of both spins, and are converged to about 5%, except beside narrow peaks and in dips. Those at the Fermi level are averaged over about 0.1 eV, so beside a steep edge they take in its tail.", "The d shell of Sc is wide enough to take in part of the neighbours' states, so its weight in the filled states and at the Fermi level can be too high.", "These states are calculated without spin–orbit coupling, which would split Pt 5d."], "caution": "Some of these results are doubtful; see the notes after them.", "structure": {"origin_choice": 2, "cell": {"a": 4.513, "b": 5.318, "c": 4.858}, "sites": [["Sc", "2a", 0.25, 0.25, 0.1414], ["Pt", "2b", 0.25, 0.75, 0.1854], ["Cu", "4e", 0.25, 0.5026, 0.6501]], "relaxed_in": "r²SCAN", "starting_structure": "a calculated one from the Open Quantum Materials Database"}, "values": {"filled_shells": {"Sc 3d": {"electrons_per_atom": 2.0, "centre_eV": -2.87, "lower_mark_eV": -5.4, "upper_mark_eV": -0.4}, "Pt 5d": {"electrons_per_atom": 9.1, "centre_eV": -3.74, "lower_mark_eV": -5.2, "upper_mark_eV": -1.8}, "Cu 3d": {"electrons_per_atom": 9.7, "centre_eV": -3.03, "lower_mark_eV": -4.5, "upper_mark_eV": -2.0}}, "states_at_the_fermi_level_per_eV_per_atom": 0.4, "mean_states_per_eV_per_atom_in_ranges_from_the_fermi_level": {"−1.5 to 0 eV": 0.37, "−0.3 to 0 eV": 0.42, "0 to 0.3 eV": 0.38, "0 to 1.5 eV": 0.42}, "shares_at_the_fermi_level_percent": {"Sc 3d": 35, "Cu 3d": 12, "Pt 5d": 12, "the rest": 41}, "states_at_the_fermi_level_per_eV_per_atom_of_its_element": {"Sc 3d": 0.56, "Pt 5d": 0.19, "Cu 3d": 0.098}}, "ground_state": {"method": "r²SCAN", "program": "our DFT code", "energy_above_hull_meV_per_atom": 47, "magnetic_order": "none"}, "notes_on_the_results": {"notes": ["Within 1.5 eV of the Fermi level the density of states, per eV and atom and averaged over about 0.1 eV, is highest (0.58) at the lower end of that range. Within 1.5 eV of the Fermi level it is lowest (0.27) at the upper end of that range.", "The rest of the states lies in shells that aren't named, such as most elements' outer s, or in no orbital, as between the atoms. At the Fermi level it is so large that the named shells are a poor description. Most metals' empty p shells aren't projected on, so their neighbours' counts and shares take in part of that weight.", "The remaining notes are on the crystal's structure and ground state.", "Another structure of this formula, one from Alexandria in space group I4/mmm, lies 7 meV per atom below the crystal."]}, "run_times": {"this_property": ["Our DFT code, r²SCAN single point with density of states (8 atoms, 392 k-points, 2,730-point k-mesh for the density of states): 23 s on 16 vCPUs (AMD EPYC)."]}}